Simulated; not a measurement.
{"material": "amorphous SiO₂/largely crystalline HfO₂ with an oxide layer of 50% Sr and 50% Zr", "family": "dipole layers between amorphous silica and largely crystalline hafnia", "design": {"dopant": "Zr", "codopant": "Sr", "share": 50}, "added_cations_1e14_per_cm2": {"Sr": 3.63, "Zr": 3.63}, "method": "Learned potentials made this structure. NEP89 quenched the two films, and PET-MAD relaxed them, and then, with every mass set to 25 u, melted the middle of the stack at 5000 K, held it at 3200 K for 4.5 ps, cooled it to 1400 K in 9 ps and then to 100 K, and relaxed it. r²SCAN at 500 eV (PAW, Γ point, dipole correction) then relaxed it for up to 12 steps, towards 0.12 eV/Å. Atoms tagged 0 stayed where the potentials put them, and those tagged 2 moved as one body. The undoped stacks' and crystalline oxides' values were calculated beforehand in the DFT code, with the same PAW files. A threshold shift is the vacuum step of a blank, which is the same stack with a layer of HfO₂, less this stack's.", "check_against_measurements": "This method missed its check: for six elements, differences between mean shifts were 0.32 V off, where 0.25 was allowed and predicting no change gives 0.44. That supports a large change's direction, and not its size. The other quantities are unchecked. Measured with Sr alone, in other stacks: the most negative of five caps of unknown dose (Kirsch et al., Applied Physics Letters, 2008), whose shifts were 0.25 to 0.6 V in size (Sivasubramani et al., VLSI Symposium 2007). No measured shift was compared for Zr.", "limits": "There is no silicon channel, gate metal or fixed charge, and the layer was put at the interface by hand. The potentials have no explicit long-range electrostatics. PET-MAD's energies favour large dipoles more than r²SCAN's do, so it probably exaggerates differences between layers. The slab's free faces can set its gap. The melt's height is fixed by an assumed volume for each oxide, which the added thickness mostly repeats.", "note": "This is one small glass. Its step scatters from glass to glass by 0.6 to 1.2 V, depending on the layer, so only the mean of many is a prediction. A state's shares are as the DFT code divides it among the atoms, and another division would give other shares.", "zero_of_the_shifts": "The blank only adds HfO₂ to HfO₂, which should shift nothing, yet its vacuum step lies 0.26 ± 0.05 V from that of the stack with no layer, for an unknown cause. So the zero of these shifts is unsure by about that much, and those from the blank were mostly more negative than the measured ones.", "threshold_shift_of_all_cells_V": {"mean": -0.602, "standard_error": 0.078, "cells": 128, "mean_from_the_stack_with_no_layer": -0.338}, "r2SCAN": {"vacuum_step_hafnia_less_silica_eV": -0.678, "slab_gap_eV": 4.044, "highest_filled_state_shares": {"O": 0.95, "Si": 0.0, "Hf": 0.04, "Sr": 0.0, "Zr": 0.0}, "lowest_empty_state_shares": {"O": 0.39, "Si": 0.0, "Hf": 0.2, "Sr": 0.01, "Zr": 0.4}, "threshold_shift_V": -0.948, "largest_force_left_eV_per_angstrom": 0.123, "dopants": {"Sr": {"effective_coordination_number": 6.55, "oxygen_bond_angstrom": 2.598, "share_of_its_oxygens_on_Si": 0.52, "share_of_its_oxygens_on_Hf": 0.44}, "Zr": {"effective_coordination_number": 5.21, "oxygen_bond_angstrom": 2.08, "share_of_its_oxygens_on_Si": 0.47, "share_of_its_oxygens_on_Hf": 0.47}}, "Si_O_Si_bridges": 44, "oxygens_on_one_Si": 9, "O_O_bonds": 0}, "structure_from_the_learned_potentials": {"cell_angstrom": [10.5, 10.5, 29.0], "elements": "O Si O O O O O O O O O O O Si Si Si O O Si Si O O O O Si Si O Si Si O Si O Si O O O O Si O Si Si O O O Si O O O O O Si O O O O O O O Si O Si O Si O O Si Si Si Si O O O O Hf O O O Hf O O O Hf O O Hf O O Hf Hf O O Hf O O O O Hf O O O O Hf Hf O Hf O Hf Hf O Hf O O O Hf O O Hf O O Hf O O O Hf Hf O Hf O O O O Hf Hf O O Hf O O O O O Hf O O O Sr O O O O Zr O Zr Sr Sr O O O Zr Sr Zr O O O", "tags": "10011000111011110011001000001110011011000111110101101001111000011100110012112122211122112221111112212122222121121222112122112111221221122111222111111111111111111111", "positions_angstrom": [[5.902, 9.417, 13.203], [8.002, 7.991, 6.167], [7.133, 3.147, 7.538], [7.905, 6.619, 9.722], [1.327, 6.098, 10.866], [8.863, 3.274, 5.63], [6.727, 7.056, 5.78], [1.797, 2.548, 8.617], [10.33, 4.838, 12.493], [5.334, 5.439, 12.905], [2.856, 8.113, 9.735], [3.029, 1.208, 6.703], [9.018, 10.229, 12.104], [4.518, 9.849, 12.407], [10.421, 3.23, 11.973], [5.961, 4.122, 13.669], [7.755, 9.486, 5.505], [6.931, 1.698, 5.281], [4.719, 4.931, 11.474], [1.7, 8.774, 12.886], [6.109, 5.636, 7.913], [7.339, 0.576, 7.641], [0.211, 3.324, 10.386], [2.779, 5.827, 8.518], [5.842, 5.8, 6.326], [6.678, 1.872, 8.408], [9.803, 2.257, 8.086], [6.895, 0.259, 6.083], [4.311, 8.824, 9.565], [2.269, 4.848, 13.409], [1.284, 5.709, 12.478], [10.271, 7.116, 8.298], [10.006, 3.238, 6.767], [3.32, 8.752, 12.72], [6.639, 3.385, 12.373], [5.298, 10.439, 6.085], [5.987, 5.132, 10.428], [7.423, 2.18, 11.611], [10.113, 4.796, 7.213], [2.876, 5.554, 6.919], [8.895, 7.682, 8.956], [7.136, 2.087, 9.982], [8.95, 2.57, 12.051], [4.728, 9.772, 10.797], [7.615, 9.987, 13.08], [1.117, 2.451, 12.715], [8.03, 8.326, 7.751], [3.768, 6.108, 10.981], [1.516, 6.285, 6.334], [3.99, 0.802, 12.91], [10.082, 9.914, 10.949], [4.183, 9.732, 8.25], [6.927, 0.851, 12.335], [0.881, 2.665, 6.118], [4.234, 6.1, 6.195], [9.346, 8.791, 10.019], [2.89, 1.671, 15.241], [1.17, 7.203, 13.213], [2.609, 6.53, 9.964], [3.01, 3.944, 6.725], [10.464, 6.344, 6.874], [6.355, 4.455, 5.511], [4.367, 0.51, 7.288], [1.862, 2.116, 18.05], [0.076, 0.698, 10.036], [6.313, 6.294, 9.352], [2.219, 2.569, 7.037], [7.271, 3.165, 5.925], [0.364, 2.134, 9.312], [5.474, 7.674, 9.427], [9.401, 7.14, 5.868], [5.075, 1.674, 8.191], [0.057, 1.276, 15.863], [9.037, 10.109, 23.291], [3.764, 10.02, 19.594], [5.583, 9.908, 17.807], [5.537, 8.646, 21.898], [9.036, 5.95, 19.617], [2.037, 0.868, 21.711], [2.038, 3.394, 21.899], [7.288, 0.903, 23.667], [7.114, 8.518, 18.263], [3.995, 3.516, 11.677], [2.106, 7.37, 18.002], [7.286, 7.527, 22.188], [3.785, 6.153, 23.659], [9.072, 7.466, 18.203], [8.702, 1.226, 16.189], [2.038, 10.111, 23.292], [3.788, 8.961, 23.719], [9.035, 0.863, 21.708], [5.469, 0.751, 19.513], [7.267, 2.033, 20.066], [5.35, 7.408, 18.154], [1.304, 9.704, 14.116], [7.26, 7.294, 19.989], [7.289, 3.284, 18.364], [3.787, 0.903, 23.663], [2.037, 8.644, 21.9], [7.261, 7.49, 16.343], [5.538, 6.12, 21.706], [2.144, 5.908, 19.505], [3.787, 2.278, 22.192], [9.037, 3.389, 21.903], [5.537, 4.862, 23.288], [7.284, 3.713, 23.718], [3.786, 7.529, 22.189], [0.318, 3.382, 18.407], [7.286, 8.961, 23.714], [3.786, 8.766, 18.023], [3.786, 1.951, 20.061], [0.288, 3.71, 23.718], [9.058, 4.667, 17.861], [5.538, 10.112, 23.291], [9.039, 8.64, 21.9], [0.284, 6.151, 23.668], [8.957, 0.648, 19.698], [7.308, 4.752, 19.834], [9.04, 6.113, 21.707], [2.071, 0.827, 19.567], [2.031, 6.117, 21.709], [3.788, 3.712, 23.717], [0.297, 4.75, 19.852], [0.378, 8.511, 18.352], [0.287, 7.524, 22.193], [4.871, 3.266, 14.472], [5.494, 5.931, 19.538], [3.503, 9.386, 16.107], [0.288, 8.96, 23.719], [7.286, 6.154, 23.659], [6.256, 4.931, 17.553], [2.037, 4.861, 23.291], [7.286, 2.276, 22.193], [3.733, 7.221, 20.093], [0.29, 2.048, 20.084], [0.288, 2.275, 22.192], [5.537, 3.395, 21.897], [0.362, 7.255, 20.021], [5.697, 2.075, 17.976], [1.86, 9.99, 17.927], [5.54, 0.869, 21.71], [9.037, 4.86, 23.291], [0.285, 0.901, 23.663], [9.07, 1.998, 18.167], [0.94, 9.263, 11.549], [3.763, 3.433, 17.254], [7.17, 4.865, 14.445], [7.306, 10.006, 19.697], [3.85, 4.812, 19.267], [0.225, 8.618, 16.282], [1.764, 0.098, 15.849], [9.366, 6.406, 15.255], [8.829, 8.403, 15.483], [8.11, 6.196, 12.563], [5.212, 0.459, 15.366], [8.195, 8.407, 13.515], [0.078, 10.004, 19.649], [7.768, 3.007, 16.256], [7.833, 5.416, 16.239], [1.319, 6.406, 15.719], [3.068, 2.615, 13.308], [7.887, 0.07, 14.665], [8.459, 9.922, 17.21], [1.598, 4.768, 17.615]]}, "structure_after_r2SCAN": {"cell_angstrom": [10.5, 10.5, 29.0], "elements": "O Si O O O O O O O O O O O Si Si Si O O Si Si O O O O Si Si O Si Si O Si O Si O O O O Si O Si Si O O O Si O O O O O Si O O O O O O O Si O Si O Si O O Si Si Si Si O O O O Hf O O O Hf O O O Hf O O Hf O O Hf Hf O O Hf O O O O Hf O O O O Hf Hf O Hf O Hf Hf O Hf O O O Hf O O Hf O O Hf O O O Hf Hf O Hf O O O O Hf Hf O O Hf O O O O O Hf O O O Sr O O O O Zr O Zr Sr Sr O O O Zr Sr Zr O O O", "tags": "10011000111011110011001000001110011011000111110101101001111000011100110012112122211122112221111112212122222121121222112122112111221221122111222111111111111111111111", "positions_angstrom": [[5.776, 9.461, 13.155], [8.002, 7.991, 6.167], [7.133, 3.147, 7.538], [7.899, 6.617, 9.706], [1.284, 6.109, 10.797], [8.863, 3.274, 5.63], [6.727, 7.056, 5.78], [1.797, 2.548, 8.617], [10.256, 4.886, 12.424], [5.275, 5.444, 12.93], [2.818, 8.131, 9.684], [3.029, 1.208, 6.703], [8.933, 10.326, 12.001], [4.397, 9.878, 12.382], [10.325, 3.284, 11.915], [5.835, 4.086, 13.693], [7.755, 9.486, 5.505], [6.931, 1.698, 5.281], [4.665, 4.987, 11.478], [1.588, 8.821, 12.837], [6.109, 5.636, 7.913], [7.339, 0.576, 7.641], [0.15, 3.374, 10.336], [2.779, 5.827, 8.518], [5.842, 5.8, 6.326], [6.678, 1.872, 8.408], [9.803, 2.257, 8.086], [6.895, 0.259, 6.083], [4.282, 8.824, 9.555], [2.169, 4.882, 13.344], [1.206, 5.754, 12.404], [10.271, 7.116, 8.298], [10.006, 3.238, 6.767], [3.204, 8.788, 12.702], [6.512, 3.385, 12.371], [5.298, 10.439, 6.085], [5.957, 5.198, 10.458], [7.333, 2.214, 11.597], [10.113, 4.796, 7.213], [2.876, 5.554, 6.919], [8.895, 7.682, 8.956], [7.1, 2.111, 9.969], [8.84, 2.677, 12.004], [4.654, 9.782, 10.781], [7.483, 9.954, 12.902], [0.98, 2.466, 12.656], [8.03, 8.326, 7.751], [3.736, 6.192, 11.001], [1.516, 6.285, 6.334], [3.863, 0.844, 12.826], [10.026, 9.955, 10.898], [4.183, 9.732, 8.25], [6.832, 0.88, 12.3], [0.881, 2.665, 6.118], [4.234, 6.1, 6.195], [9.305, 8.839, 9.963], [2.668, 1.798, 15.102], [1.071, 7.243, 13.139], [2.588, 6.556, 9.944], [3.01, 3.944, 6.725], [10.464, 6.344, 6.874], [6.355, 4.455, 5.511], [4.367, 0.51, 7.288], [1.534, 2.083, 17.78], [0.082, 0.732, 10.023], [6.304, 6.318, 9.346], [2.219, 2.569, 7.037], [7.271, 3.165, 5.925], [0.359, 2.158, 9.305], [5.461, 7.693, 9.408], [9.401, 7.14, 5.868], [5.075, 1.674, 8.191], [-0.171, 1.498, 15.713], [8.617, 10.098, 23.019], [3.364, 10.004, 19.345], [5.27, 9.911, 17.624], [5.117, 8.635, 21.626], [8.634, 5.826, 19.373], [1.617, 0.858, 21.439], [1.618, 3.383, 21.628], [6.868, 0.892, 23.395], [6.736, 8.538, 18.077], [3.907, 3.586, 11.594], [1.69, 7.381, 17.743], [6.866, 7.516, 21.916], [3.365, 6.142, 23.387], [8.637, 7.196, 17.812], [8.504, 1.059, 16.062], [1.617, 10.1, 23.021], [3.368, 8.95, 23.447], [8.615, 0.852, 21.436], [5.049, 0.752, 19.298], [6.851, 2.012, 19.754], [4.988, 7.392, 17.886], [1.116, 9.806, 13.992], [6.883, 7.268, 19.726], [6.827, 3.171, 17.988], [3.367, 0.892, 23.391], [1.617, 8.633, 21.628], [6.91, 7.703, 16.046], [5.118, 6.109, 21.434], [1.725, 5.91, 19.235], [3.367, 2.267, 21.92], [8.617, 3.378, 21.631], [5.117, 4.851, 23.016], [6.864, 3.702, 23.446], [3.366, 7.518, 21.918], [-0.054, 3.309, 18.107], [6.866, 8.95, 23.443], [3.398, 8.751, 17.8], [3.356, 1.928, 19.84], [-0.132, 3.699, 23.446], [8.636, 4.529, 17.491], [5.118, 10.101, 23.019], [8.619, 8.629, 21.628], [-0.136, 6.14, 23.396], [8.558, 0.601, 19.436], [6.895, 4.708, 19.501], [8.62, 6.102, 21.435], [1.674, 0.81, 19.327], [1.611, 6.106, 21.437], [3.368, 3.701, 23.446], [-0.128, 4.698, 19.559], [-0.086, 8.524, 18.088], [-0.134, 7.513, 21.921], [4.657, 3.275, 14.401], [5.097, 5.907, 19.277], [3.214, 9.559, 15.972], [-0.132, 8.949, 23.447], [6.866, 6.143, 23.387], [5.873, 4.891, 17.216], [1.617, 4.85, 23.019], [6.866, 2.265, 21.921], [3.318, 7.227, 19.807], [-0.088, 2.028, 19.802], [-0.133, 2.264, 21.92], [5.117, 3.384, 21.625], [-0.092, 7.237, 19.722], [5.118, 2.105, 17.798], [1.415, 9.962, 17.716], [5.12, 0.858, 21.439], [8.617, 4.85, 23.02], [-0.135, 0.89, 23.391], [8.706, 1.999, 17.94], [0.868, 9.26, 11.467], [3.371, 3.529, 16.924], [7.045, 4.708, 14.546], [6.91, 9.969, 19.534], [3.447, 4.828, 18.997], [-0.11, 8.603, 16.007], [1.518, 0.255, 15.71], [9.009, 6.445, 14.924], [8.583, 8.418, 15.16], [7.974, 6.032, 12.548], [5.06, 0.705, 15.342], [8.025, 8.352, 13.154], [-0.324, 9.954, 19.468], [7.043, 2.324, 16.023], [7.504, 5.726, 16.212], [0.936, 6.351, 15.543], [2.936, 2.65, 13.187], [7.845, -0.115, 14.518], [8.35, 9.851, 17.247], [1.198, 4.762, 17.376]]}, "run_times": ["melt and quench of 2 cells with the learned potential PET-MAD, 64 runs (164 atoms): 3,184 to 4,962 s each on 4 vCPUs (AMD EPYC, Intel Xeon).", "r²SCAN relaxation, 128 runs (164 atoms): 120 to 1,260 s each on 16 vCPUs (AMD EPYC, Intel Xeon).", "HSE06 single point, 4 runs (164 atoms): 461 to 1,024 s each on 16 vCPUs (AMD EPYC, Intel Xeon)."]}